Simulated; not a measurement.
{"formula": "BaCeO3", "space_group": "R-3c", "property": "Seebeck coefficient against doping and temperature", "of": {"carriers": "electrons"}, "method": {"name": "Boltzmann equation at a constant relaxation time, on r²SCAN's bands with spin–orbit coupling", "program": "The DFT code and BoltzTraP2 26.3.1", "known_error": "In our only tests with gaps over 1 eV in r²SCAN, on three oxides and TiCoSb, whose gaps reach 2.2 eV, it fell short of all 14 measured coefficients, typically by a third."}, "notes": ["BoltzTraP2 interpolated the bands from 91 k-points that symmetry leaves distinct, and misses further points near the edges by about 1 meV.", "Each mass is that of one parabolic band with as many electrons and the same conductivity or Seebeck coefficient.", "The values without an axis are for grains of all orientations side by side.", "While one sign of carrier conducts, the coefficient depends on how the relaxation time changes with energy, and not on its length. The second set of values has scattering in proportion to the density of states, which in doped crystals missed measurements by more, nearly always falling short, and sometimes had the wrong sign.", "Doping only moves the Fermi level in the static crystal's bands, which is crude at 10²¹ per cm³. Phonon drag and polarons are left out, and whether the crystal can be so doped or so heated isn't calculated.", "The remaining notes are on the crystal's structure and ground state.", "The gap in r²SCAN is typically 20 to 30% too narrow, by our tests."], "caution": "Some of these results are doubtful; see the notes after them.", "values": {"net_doping_per_cm3": [1e+18, 1e+19, 1e+20, 1e+21], "seebeck_coefficient_microvolt_per_K": {"300 K": [-839, -641, -443, -245], "600 K": [-970, -772, -574, -380], "900 K": [-1020, -823, -625, -427]}, "seebeck_coefficient_with_scattering_by_density_of_states_microvolt_per_K": {"300 K": [-811, -614, -416, -223], "600 K": [-994, -796, -598, -405], "900 K": [-1028, -830, -632, -434]}, "seebeck_coefficient_by_axis_microvolt_per_K": {"a": {"300 K": [-840, -642, -444, -246], "600 K": [-976, -778, -580, -386], "900 K": [-1023, -826, -628, -430]}, "c": {"300 K": [-837, -639, -441, -244], "600 K": [-960, -762, -564, -370], "900 K": [-1014, -817, -619, -422]}}, "conductivity_over_relaxation_time_1e18_per_ohm_m_s": {"300 K": [0.00025, 0.0025, 0.025, 0.23], "600 K": [0.00017, 0.0017, 0.017, 0.17], "900 K": [0.0002, 0.002, 0.02, 0.2]}, "conductivity_over_relaxation_time_by_axis_1e18_per_ohm_m_s": {"a": {"300 K": [0.00023, 0.0023, 0.023, 0.21], "600 K": [0.00016, 0.0016, 0.016, 0.16], "900 K": [0.00019, 0.0019, 0.019, 0.2]}, "c": {"300 K": [0.00029, 0.0029, 0.029, 0.27], "600 K": [0.00019, 0.0019, 0.019, 0.19], "900 K": [0.00021, 0.0022, 0.022, 0.22]}}, "fermi_level_above_the_conduction_band_bottom_eV": {"300 K": [-0.21, -0.15, -0.1, -0.03], "600 K": [-0.47, -0.35, -0.23, -0.11], "900 K": [-0.74, -0.56, -0.38, -0.2]}, "conductivity_mass_in_electron_masses": {"300 K": [110, 110, 110, 120], "600 K": [170, 160, 170, 170], "900 K": [140, 140, 140, 140]}, "seebeck_mass_in_electron_masses": {"300 K": [15, 15, 15, 14], "600 K": [20, 20, 20, 21], "900 K": [20, 20, 20, 20]}, "highest_power_factor_over_relaxation_time_1e10_W_per_m_K2_s": {"300 K": 1.4, "600 K": 2.4, "900 K": 3.7}, "doping_at_that_power_factor_per_cm3": {"300 K": 1e+21, "600 K": 1e+21, "900 K": 1e+21}, "seebeck_coefficient_at_that_power_factor_microvolt_per_K": {"300 K": -245, "600 K": -380, "900 K": -427}, "gap_of_these_bands_eV": 2.26}, "structure": {"cell": {"a": 6.273, "c": 15.116}, "sites": [["Ba", "6a", 0, 0, 0.25], ["Ce", "6b", 0, 0, 0], ["O", "18e", 0.4289, 0, 0.25]], "relaxed_in": "r²SCAN", "starting_structure": "a calculated one from the Materials Project"}, "ground_state": {"method": "r²SCAN", "program": "dft", "energy_above_hull_meV_per_atom": 0, "magnetic_order": "none"}, "notes_on_the_results": {"notes": ["The electrons are so heavy that they may hop rather than move in bands, which the calculation assumes.", "The bands have a gap of 2.26 eV, against a gap of 2.52 eV without spin–orbit coupling. r²SCAN puts empty f bands too low and filled ones too high, so these results would be unreliable if the narrow f bands of Ce lay near a band edge, which this calculation doesn't tell.", "Within 0.3 eV of their bottom, the conduction bands have minima at Γ (one valley), at the zone-boundary point k = (0, 0, 1.5) (one valley, 0.05 eV higher), at Γ (one valley, 0.13 eV higher), at Γ (one valley, 0.16 eV higher) and further off at other points. Here k is in the reciprocal axes of the conventional cell. Valleys with a barrier of under 15 meV between them count as one.", "The electrons are so heavy that their band is probably the f band of Ce, so these values are unreliable.", "The highest power factor is sought among the dopings of 10¹⁷ to 10²¹ per cm³ that give the coefficient the carriers' own sign, and leave the Fermi level within 0.5 eV of the gap. At 300, 600 and 900 K it is still rising at one of those limits."]}, "run_times": {"this_property": ["r²SCAN+SOC single point with band energies, 2 runs (10 atoms, 4×4×4 k-mesh): 31 s (bands at 32 k-points) and 1.9 min (bands at 83 k-points) on 4 vCPUs.", "BoltzTraP2, band interpolation and Boltzmann transport (10 atoms, 22 bands, 91 irreducible k-points): 9 s on 4 vCPUs (Intel Xeon).", "BoltzTraP2, band interpolation and search for valleys (10 atoms, 22 bands, 91 irreducible k-points): 2 s on 4 vCPUs (AMD EPYC).", "Together these used 11 vCPU-minutes."]}}